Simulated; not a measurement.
{"formula": "Nb4VSn2", "space_group": "R-3m", "property": "magnetic ground state among collinear orders", "method": {"name": "r²SCAN", "program": "dft", "known_error": "On metals of V to Ni other than oxides and halides in our tests, it told rightly whether a magnet has a net moment or is an antiferromagnet in 82 of 96, made strong magnets' net moments 14% too large on average, and gave moments to 13 of 22 that have no magnetic order. Its competing phases and elements may have used any of our builds. Put on one zero, their energies agreed within 0.13 meV per atom in nine of ten, but about one magnetic run in fifty ended in another state."}, "notes": ["The moments are spins alone, and a site's is that within a sphere whose radius is about 0.4 of its atom's shortest bond.", "A label such as Nb1 counts that element's sites, in the structure's order.", "The values with spin–orbit coupling rest on a further run, with no atom moved and the spins started along c. All the others leave it out.", "The polarisation is averaged over about 0.1 eV.", "Moments that are too large can reverse the polarisation's sign, as they do in iron.", "In our tests r²SCAN made most magnetic metals' net moments too large, a few by over half. A weak moment can be several times too large, and even a large one may not be real."], "caution": "Some of these results are doubtful; see the notes after them.", "structure": {"cell": {"a": 4.733, "c": 20.046}, "sites": [["Nb", "6c", 0, 0, 0.1343], ["Nb", "6c", 0, 0, 0.4311], ["V", "3a", 0, 0, 0], ["Sn", "6c", 0, 0, 0.2787]], "relaxed_in": "r²SCAN", "starting_structure": "a calculated one from the Alexandria database"}, "values": {"magnetic_order": "ferromagnetic", "kind_of_order_is_decided_in_this_method": true, "net_moment_μB_per_formula_unit": 1.28, "magnetisation_T": 0.12, "site_moments_μB": {"Nb1": -0.08, "Nb2": -0.09, "V": 1.61}, "spin_polarisation_at_fermi_level_percent": 38, "with_spin_orbit": {"sizes_of_spin_moments_μB": {"V": 1.6}, "net_spin_moment_μB_per_formula_unit": 1.27}, "without_it_on_the_same_k_points": {"sizes_of_spin_moments_μB": {"V": 1.6}, "net_spin_moment_μB_per_formula_unit": 1.27}, "list_of_orders": [{"order": "parallel spins", "energy_meV_per_magnetic_atom": 0}, {"order": "spins opposed in none of the V–V pairs at 4.73 Å and all at 7.22 Å", "energy_meV_per_magnetic_atom": 11.3}, {"order": "spins opposed in 1/3 of the V–V pairs at 4.73 Å and 1/6 at 7.22 Å", "energy_meV_per_magnetic_atom": 64}, {"order": "spins opposed in 2/3 of the V–V pairs at 4.73 Å and 2/3 at 7.22 Å", "energy_meV_per_magnetic_atom": 122}]}, "ground_state": {"method": "r²SCAN", "program": "dft", "energy_above_hull_meV_per_atom": 96}, "notes_on_the_results": {"notes": ["By their coarse meshes of k-points, the list's energies can be several meV off.", "This is the lowest state found from six collinear starts. The list's distances and energies, per V, are from rougher runs with fewer k-points, on the structure relaxed from parallel spins. With the two compared states relaxed and with the full k-points, the best other state lies 11.3 meV per V higher. The list leaves out further states, from +140 up."]}}